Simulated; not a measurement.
{"formula": "Li2AgBi", "space_group": "F-43m", "property": "band gap", "method": {"name": "HSE06, without phonons or spin–orbit coupling, but for the values that name the coupling", "program": "dft", "known_error": "In our tests HSE06 closed several narrow gaps, of up to 0.3 eV, and an optical one of 0.75 eV. A zero can also be false where the real crystal has a lower symmetry."}, "caution": "The crystal's structure or ground state is in some doubt; see the notes after the results.", "values": {"band_gap_eV": 0.0, "band_gap_with_spin_orbit_eV": 0.0}, "structure": {"cell": {"a": 6.792}, "sites": [["Li", "4a", 0, 0, 0], ["Li", "4c", 0.25, 0.25, 0.25], ["Ag", "4b", 0.5, 0.5, 0.5], ["Bi", "4d", 0.75, 0.75, 0.75]], "relaxed_in": "r²SCAN", "starting_structure": "a measured one from the Crystallography Open Database"}, "ground_state": {"method": "r²SCAN", "program": "dft", "energy_above_hull_meV_per_atom": 31, "band_gap_eV": 0.0, "band_gap_with_spin_orbit_eV": 0.0, "magnetic_order": "none"}, "notes_on_the_results": {"notes": ["The bands touch, cross or nearly do, so any gap is under 0.05 eV.", "The band edges aren't followed once the gap has closed, so how far the bands overlap or have crossed is unknown.", "When HSE06 is made self-consistent with spin–orbit coupling, any gap is still under 0.05 eV.", "The remaining notes are on the crystal's structure and ground state.", "Learned potentials relaxed some other structures of this formula and put them higher, and DFT didn't calculate them, so one may still be lower.", "The ground state's bands, in r²SCAN, touch or overlap only slightly, and that functional can close a real gap.", "Spin–orbit coupling takes the ground state's density of states at the Fermi level from 0.01 to 0.04 per eV per atom."]}, "run_times": {"this_property": ["HSE06 single point with band energies (4 atoms, 6×6×6 k-mesh, bands at 2 k-points): 19 s on 16 vCPUs (AMD EPYC).", "HSE06+SOC single point (4 atoms, 6×6×6 k-mesh): 46 s on 16 vCPUs (AMD EPYC).", "Together these used 17 vCPU-minutes."]}}